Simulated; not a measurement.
{"formula": "C11H12O5", "space_group": "P1", "property": "refractive index and optical absorption", "method": {"name": "r²SCAN+rVV10 by independent particles, moved to HSE06's gap, without excitons, local fields, phonons or spin–orbit coupling", "program": "dft", "known_error": "In our tests on three crystals of molecules or rare-gas atoms the refractive index was 6 to 9% too high, partly because their relaxed cells are denser than the measured ones."}, "notes": ["Local fields, which are strong in a molecule or a molecular ion, would lower the index most along its bonds, and can halve the birefringence, though they hardly changed a carbonate's.", "The onsets rest on HSE06's gap, which is too narrow in such crystals, and leave out excitons, which lower a real edge and so take back much of that error, or reverse it. In our two tests, that gap lay 0.3 and 0.4 eV above the measured edge of absorption.", "Coordinates of k are in the reciprocal axes of the conventional cell.", "The remaining notes are on the crystal's structure and ground state.", "In a crystal of molecules, the gap in r²SCAN+rVV10 was typically 35 to 45% narrower than by G₀W₀ in our tests."], "values": {"refractive_index_at_long_wavelengths": 1.71, "electronic_permittivity": 2.94, "refractive_index_at_589_nm": 1.75, "refractive_index_at_589_nm_by_polarisation": {"at 49° from a": 1.53, "at 38° from c": 1.83, "at 51° from a": 1.86}, "birefringence_at_long_wavelengths": 0.308, "birefringence_at_589_nm": 0.338, "abbe_number": 30, "onset_of_direct_absorption_at_1_per_μm_eV": 4.6, "onset_above_band_gap_eV": 0.01, "onset_of_direct_absorption_at_10_per_μm_eV": 4.87, "direct_absorption_at_589_nm_per_μm": 0, "efficiency_of_an_ideal_solar_cell_0.5_μm_thick_by_direct_absorption_percent": 0.0}, "structure": {"cell": {"a": 5.085, "b": 7.255, "c": 7.342, "alpha": 78.28, "beta": 70.9, "gamma": 68.31}, "sites": [["C", "1a", 0, 0, 0], ["C", "1a", 0.0664, 0.3402, 0.3728], ["C", "1a", 0.1317, 0.491, 0.4515], ["C", "1a", 0.2379, 0.067, 0.8514], ["C", "1a", 0.3446, 0.5865, 0.3088], ["C", "1a", 0.4171, 0.725, 0.3728], ["C", "1a", 0.4727, 0.5466, 0.115], ["C", "1a", 0.6096, 0.8208, 0.2495], ["C", "1a", 0.6675, 0.6401, 0.9897], ["C", "1a", 0.737, 0.778, 0.0568], ["C", "1a", 0.8421, 0.2589, 0.5173], ["H", "1a", 0.0824, 0.9307, 0.1267], ["H", "1a", 0.2145, 0.4214, 0.5778], ["H", "1a", 0.263, 0.2133, 0.3228], ["H", "1a", 0.3213, 0.7604, 0.5223], ["H", "1a", 0.4677, 0.2374, 0.8182], ["H", "1a", 0.418, 0.4433, 0.0578], ["H", "1a", 0.627, 0.0792, 0.5537], ["H", "1a", 0.6613, 0.9259, 0.3053], ["H", "1a", 0.7639, 0.6073, 0.84], ["H", "1a", 0.8097, 0.1327, 0.0448], ["H", "1a", 0.9243, 0.6081, 0.5072], ["H", "1a", 0.9824, 0.4048, 0.2463], ["O", "1a", 0.2995, 0.1965, 0.9175], ["O", "1a", 0.3603, 0.0077, 0.69], ["O", "1a", 0.7176, 0.3131, 0.6817], ["O", "1a", 0.7861, 0.1252, 0.4526], ["O", "1a", 0.927, 0.8666, 0.9255]], "relaxed_in": "r²SCAN+rVV10", "starting_structure": "a measured one from the Crystallography Open Database"}, "ground_state": {"method": "r²SCAN+rVV10", "program": "dft", "energy_above_hull_meV_per_atom": 171, "magnetic_order": "none"}, "notes_on_the_results": {"notes": ["Every transition is moved up by 0.86 eV, which makes the least direct gap 4.60 eV, as in HSE06. That is also its band gap, to within 0.02 eV.", "The transition across r²SCAN+rVV10's least direct gap, at the zone-boundary point k = (0.5, 0.5, 0), is weak: its Kane energy 2|p|²/m is 0.60 eV, as a mean over polarisations. The first transition at that point whose mean Kane energy is 1 eV or more lies 0.82 eV higher.", "Some polarisation reaches 1 per μm at 4.60 eV, and at 4.88 eV all of them do, a spread of 0.28 eV. The first polarisation lies at 33° from c and the last at 50° from b, 89° apart.", "Up to 12 eV, the mean ε₂, smoothed by 0.1 eV, has peaks of 3.4 at 5.8 eV, 1.9 at 6.8 eV and 2.1 at 8.3 eV.", "The remaining notes are on the crystal's structure and ground state.", "Its volume ends 9% smaller than in the measured structure from which it began. The calculation leaves out thermal and zero-point expansion."]}, "run_times": {"this_property": ["HSE06 single point with band energies (28 atoms, 32 k-points, bands at 4 k-points): 20 s on 16 vCPUs (AMD EPYC).", "r²SCAN+rVV10 single point with independent-particle optics (28 atoms, 90 k-points, 45-point k-mesh for the optics, 106 bands, k·p interpolation between the k-points): 23 s on 16 vCPUs (AMD EPYC).", "r²SCAN+rVV10 single point with independent-particle optics (28 atoms, 90 k-points, 1 k-point for the optics, 41 empty bands): 22 s on 16 vCPUs (AMD EPYC).", "Together these used 17 vCPU-minutes."]}}